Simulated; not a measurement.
{"formula": "TiIrP", "space_group": "P2_1/m", "property": "band gap", "method": {"name": "HSE06, without phonons or spin–orbit coupling, but for the values that name the coupling", "program": "dft", "known_error": "In our tests HSE06 closed several narrow gaps, of up to 0.3 eV, and an optical one of 0.75 eV. A zero can also be false where the real crystal has a lower symmetry."}, "caution": "The crystal's structure or ground state is in some doubt; see the notes after the results.", "structure": {"cell": {"a": 6.269, "b": 3.729, "c": 10.712, "beta": 90.47}, "sites": [["Ti", "2e", 0.0244, 0.25, 0.2128], ["Ti", "2e", 0.5318, 0.25, 0.1159], ["Ti", "2e", 0.6498, 0.25, 0.4217], ["Ir", "2e", 0.0253, 0.25, 0.5932], ["Ir", "2e", 0.1493, 0.25, 0.9587], ["Ir", "2e", 0.6331, 0.25, 0.7083], ["P", "2e", 0.2487, 0.25, 0.4178], ["P", "2e", 0.2701, 0.25, 0.7528], ["P", "2e", 0.7538, 0.25, 0.916]], "relaxed_in": "r²SCAN", "starting_structure": "a calculated one from the Alexandria database"}, "values": {"band_gap_eV": 0.0, "band_gap_with_spin_orbit_eV": 0.0}, "ground_state": {"method": "r²SCAN", "program": "dft", "energy_above_hull_meV_per_atom": 23, "band_gap_eV": 0.0, "band_gap_with_spin_orbit_eV": 0.0, "magnetic_order": "none"}, "notes_on_the_results": {"notes": ["When HSE06 is made self-consistent with spin–orbit coupling, there is still no gap.", "The remaining notes are on the crystal's structure and ground state.", "The crystal lies 23 meV per atom above another structure of this formula, one built by analogy with a form of TiCoP, in space group Pnma."]}, "run_times": {"this_property": ["HSE06 single point with band energies (18 atoms, 72 k-points, bands at 9 k-points): 96 s on 16 vCPUs (Intel Xeon).", "r²SCAN+SOC single point with band energies (18 atoms, 135 k-points, with a search for the band edges over many further k-points): 56 s on 16 vCPUs (Intel Xeon).", "HSE06+SOC single point with band energies (18 atoms, 72 k-points, bands at 3 k-points): 16 min on 16 vCPUs (Intel Xeon).", "Together these used 5.0 vCPU-hours."]}}